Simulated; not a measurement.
{"formula": "LaYbO3", "space_group": "Pnma", "property": "orbital make-up of the electronic states", "method": {"name": "r²SCAN, with Löwdin's projections of the states", "program": "our DFT code", "known_error": "In our tests on 61 crystals, our DFT code and VASP agreed within 0.05 eV on a centre and 1 point on a share nine times in ten, but another choice of orbitals often changes a share by 10 to 60% of itself, and typically moves a centre by 0.1 eV, or by 0.3 for an early metal's d and 0.7 for a metal's p."}, "notes": ["Our DFT code projects the states on free atoms' orbitals, made orthogonal by Löwdin's method, and our own script averages over energy, so counts and shares are approximate.", "A shell's centre is the mean energy of the middle 80% of its filled states, over all its element's atoms, and its marks are the means around their 10% and 90% points. Its count includes its share of the bonds, so a formally empty shell has one too.", "What a shell has below the lowest energy that is counted, as in the 2s bands of N, O and F, is left out, so its count can be short.", "Energies are from the valence-band top, and states are counted down to −12 eV. A shell may have gaps between its marks, so its centre is a mean and needn't be a level. Weight in a distant band can pull a mark far out, and the centre too.", "The shares of the highest filled and the lowest empty state are means over any states that are degenerate with them. Those within 0.3 eV can differ, since a flatter band nearby can outweigh that state.", "The rest of the states lies in shells that aren't named, such as most elements' outer s, or in no orbital, as between the atoms. Most metals' empty p shells aren't projected on, so their neighbours' counts and shares take in part of that weight.", "The d shells of La and Yb are wide enough to take in part of the neighbours' states, so their weight in the filled states can be too high.", "The f shell of La is empty in the free atom, so its count is mixed in from other states, and its weight in the filled states depends much on the projection.", "These states are calculated without spin–orbit coupling, which would split Yb 4f.", "The remaining notes are on the crystal's structure and ground state.", "r²SCAN binds trivalent Yb too weakly, by about 0.6 eV for each Yb atom beyond its usual error, and divalent YbCl₂ by 0.4, in our tests against measurement. It also puts Yb's filled 4f levels too high, which narrows the gap of a compound of divalent Yb or closes it.", "Beside the open 4f shell of trivalent Ce, Eu or Yb, the gap in r²SCAN usually opens at the 4f levels, and was 4 to 8 times too narrow in our tests on five oxides.", "With spin–orbit coupling a gap in r²SCAN is usually too narrow, so it needn't be nearer the real one than the gap without.", "r²SCAN can choose the wrong magnetic order, or give one to a crystal that really has none."], "caution": "The crystal's structure or ground state is in some doubt; see the notes after the results.", "structure": {"cell": {"a": 6.016, "b": 8.407, "c": 5.834}, "sites": [["La", "4c", 0.0491, 0.25, 0.4845], ["Yb", "4a", 0, 0, 0], ["O", "4c", 0.4452, 0.25, 0.6224], ["O", "8d", 0.1975, 0.5658, 0.6967]], "relaxed_in": "r²SCAN", "starting_structure": "a calculated one from the Materials Project"}, "values": {"filled_shells": {"La 5d": {"electrons_per_atom": 1.2, "centre_eV": -2.93, "lower_mark_eV": -3.9, "upper_mark_eV": -1.7}, "La 4f": {"electrons_per_atom": 0.2, "centre_eV": -2.12, "lower_mark_eV": -3.4, "upper_mark_eV": -1.0}, "Yb 5d": {"electrons_per_atom": 1.1, "centre_eV": -3.04, "lower_mark_eV": -3.9, "upper_mark_eV": -1.9}, "Yb 4f": {"electrons_per_atom": 13.0, "centre_eV": -1.49, "lower_mark_eV": -2.7, "upper_mark_eV": -0.5}, "O 2p": {"electrons_per_atom": 4.8, "centre_eV": -2.47, "lower_mark_eV": -3.7, "upper_mark_eV": -1.2}}, "shares_within_0.3_eV_of_the_valence_band_top_percent": {"Yb 4f": 76, "O 2p": 21, "La 4f": 1, "the rest": 1}, "shares_within_0.3_eV_of_the_conduction_band_bottom_percent": {"Yb 4f": 91, "O 2p": 7, "La 5d": 1, "the rest": 1}, "shares_of_the_highest_filled_state_percent": {"Yb 4f": 63, "O 2p": 36, "the rest": 1}, "shares_of_the_lowest_empty_state_percent": {"Yb 4f": 94, "O 2p": 4, "the rest": 1}, "other_spins_edge_below_the_valence_band_top_eV": 0.55, "other_spins_edge_above_the_conduction_band_bottom_eV": 3.3, "top_and_bottom_have_opposite_spins": false}, "ground_state": {"method": "r²SCAN", "program": "our DFT code", "energy_above_hull_meV_per_atom": 0, "magnetic_order": "ferromagnetic", "kind_of_order_is_decided_in_this_method": false}, "notes_on_the_results": {"notes": ["The remaining notes are on the crystal's structure and ground state.", "The magnetic order is undecided, since the lowest states are too close to rank with confidence.", "The gap depends on the order: in r²SCAN and on the same k-points, another state, with opposed spins and no net moment, has a gap that is 0.10 eV wider."]}, "run_times": {"this_property": ["Our DFT code, r²SCAN single point with density of states (20 atoms, 100 k-points, 630-point k-mesh for the density of states, spin-polarised): 2.0 min on 16 vCPUs (AMD EPYC)."]}}